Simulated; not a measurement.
{"formula": "KMgFe(PO4)2", "space_group": "P2_1/c", "property": "refractive index and optical absorption", "method": {"name": "r²SCAN+U by independent particles, moved to HSE06's gap, without excitons, local fields, phonons or spin–orbit coupling", "program": "dft", "known_error": "We have no test on magnets, and in our tests on 54 other crystals with direct gaps over 1.2 eV, it missed the refractive index measured below the gap by 3% on average."}, "notes": ["In a magnet one shift for all transitions is crude, and those within an ion's own shell, which colour many such crystals, are missing.", "The onsets share the error of HSE06's gap. In our tests on 44 magnetic insulators of 3d metals, HSE06 missed the measured gap, mostly an edge of absorption, by 0.7 eV on average, and was usually too wide.", "Coordinates of k are in the reciprocal axes of the conventional cell.", "The remaining notes are on the crystal's structure and ground state.", "In our tests on oxides, the gap in r²SCAN with a U missed measured ones by 0.5 eV on average, and was about as often too wide as too narrow.", "r²SCAN+U can choose the wrong magnetic order, or give one to a crystal that really has none."], "structure": {"cell": {"a": 5.177, "b": 14.526, "c": 9.21, "beta": 104.98}, "sites": [["K", "4e", 0.1717, 0.1784, 0.321], ["Mg", "4e", 0.2414, 0.0487, 0.9667], ["Fe", "4e", 0.2277, 0.6283, 0.8837], ["P", "4e", 0.2566, 0.6728, 0.5371], ["P", "4e", 0.3086, 0.007, 0.6808], ["O", "4e", 0.0597, 0.0491, 0.7243], ["O", "4e", 0.0879, 0.5869, 0.4716], ["O", "4e", 0.1143, 0.7438, 0.9452], ["O", "4e", 0.2272, 0.581, 0.0898], ["O", "4e", 0.2376, 0.6896, 0.6987], ["O", "4e", 0.4166, 0.0781, 0.5875], ["O", "4e", 0.454, 0.166, 0.9701], ["O", "4e", 0.499, 0.0118, 0.1661]], "relaxed_in": "r²SCAN+U (U = 2.5 eV on Fe)", "starting_structure": "a calculated one from the Materials Project"}, "values": {"refractive_index_at_long_wavelengths": 1.66, "electronic_permittivity": 2.75, "refractive_index_at_589_nm": 1.69, "refractive_index_at_589_nm_by_polarisation": {"nearly perpendicular to the bc plane": 1.66, "along b": 1.69, "at 6° from c": 1.71}, "birefringence_at_long_wavelengths": 0.043, "birefringence_at_589_nm": 0.054, "abbe_number": 29, "onset_of_direct_absorption_at_1_per_μm_eV": 4.04, "onset_above_band_gap_eV": 0.0, "onset_of_direct_absorption_at_10_per_μm_eV": 4.16, "direct_absorption_at_589_nm_per_μm": 0, "efficiency_of_an_ideal_solar_cell_0.5_μm_thick_by_direct_absorption_percent": 0.0}, "ground_state": {"method": "r²SCAN+U", "program": "dft", "energy_above_hull_meV_per_atom": 0, "magnetic_order": "antiferromagnetic"}, "notes_on_the_results": {"notes": ["Every transition is moved up by 1.15 eV, which makes the least direct gap 4.04 eV, as in HSE06. That is also its band gap.", "The transition across r²SCAN+U's least direct gap, at a point near k = (0.29, 0, −0.3), is weak: its Kane energy 2|p|²/m is 0.04 eV, as a mean over polarisations. That is summed over the 2 transitions within about 0.03 eV of the lowest. No transition at that point up to 3.0 eV higher has a mean Kane energy of 1 eV.", "The polarisations' onsets lie close together: their spread, from where one reaches 1 per μm to where all do, is 0.08 eV.", "Up to 11 eV, the mean ε₂, smoothed by 0.1 eV, has peaks of 1.1 at 4.3 eV, 1.3 at 4.9 eV and 0.85 at 6.8 eV."]}, "run_times": {"this_property": ["HSE06 single point with band energies (52 atoms, 12 k-points, bands at 11 k-points, spin-polarised): 2.3 min on 32 vCPUs (AMD EPYC).", "r²SCAN+U single point with independent-particle optics (52 atoms, 56 k-points, 353 bands, k·p interpolation between the k-points, spin-polarised): 4.0 min on 16 vCPUs (AMD EPYC).", "r²SCAN+U single point with independent-particle optics (52 atoms, 56 k-points, 1 k-point for the optics, 99 empty bands, spin-polarised): 3.9 min on 16 vCPUs (AMD EPYC).", "Together these used 3.3 vCPU-hours."]}}